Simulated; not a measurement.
{"formula": "HgCdSe2", "space_group": "Pmn2_1", "property": "spin–orbit splittings at the band edges", "method": {"name": "r²SCAN with spin–orbit coupling", "program": "dft", "known_error": "In our tests on 11 semiconductors with no atom heavier than tellurium, r²SCAN's split-off energies were typically 5% under the measured ones (in Carrier and Wei, arXiv:cond-mat/0403409), while its gaps are usually too narrow, and its spin splittings have had only one test against measurement (Sakano et al., arXiv:1205.3005)."}, "notes": ["The bands, and so the gap, were made self-consistent with spin–orbit coupling, with no atom moved.", "Coordinates of k are in the reciprocal axes of the conventional cell.", "The remaining notes are on the crystal's structure and ground state.", "The ground state's two gaps alone don't show whether spin–orbit coupling has inverted the bands."], "caution": "Some of these results are doubtful; see the notes after them.", "values": {"r²SCAN_gap_without_the_coupling_eV": 0.19, "r²SCAN_gap_with_the_coupling_eV": 0.11, "valence_top_at": "Γ", "conduction_bottom_at": "near k = (0, 0.01, 0)", "valence_spin_splitting_meV": 0, "valence_spin_splitting_coefficient_α_eV_Å": 0.16, "conduction_spin_splitting_meV": 9, "conduction_spin_splitting_coefficient_α_eV_Å": 1.1}, "structure": {"cell": {"a": 4.334, "b": 7.478, "c": 7.086}, "sites": [["Hg", "2a", 0, 0.085, 0], ["Cd", "2a", 0, 0.4171, 0.4987], ["Se", "2a", 0, 0.0841, 0.6236], ["Se", "2a", 0, 0.4206, 0.1254]], "relaxed_in": "r²SCAN+rVV10", "starting_structure": "a calculated one from the Alexandria database"}, "ground_state": {"method": "r²SCAN+rVV10", "program": "dft", "energy_above_hull_meV_per_atom": 18, "magnetic_order": "none"}, "notes_on_the_results": {"notes": ["In so narrow a gap the coupling may have inverted the bands, which this calculation doesn't check.", "r²SCAN's gap with the coupling, 0.11 eV, is well under HSE06's with spin–orbit coupling, 0.53, which can make the spin splittings many times too large.", "Without the coupling, the valence edge at Γ has three levels within 113 meV. With it, the second pair of levels there lies 67 meV lower than the first, and the third 328 meV lower. The closest fit to one threefold level has a split-off energy of 282 meV. That doesn't count as a value, since the coupling may have carried them past the other edge.", "Without the coupling, the conduction edge isn't a threefold level that lies clear of the other bands, so it gets no split-off energy.", "Spins at the valence edge: the band's two branches lie within 1 meV of each other. Near Γ they part by 2αk, with a linear coefficient α of 0.16 eV Å along [1 0 0] and next to nothing across it. The spins circle round the point at right angles to k, in Rashba's pattern. Their component along any one axis makes up at most 83% of their squared length, with each direction of k weighted by its splitting squared. Rashba's pattern makes up 88% of the spins' squared length, with the same weights.", "Spins at the conduction edge: the band's two branches lie 9.4 meV apart. The edge lies 0.004 Å⁻¹ from Γ, where time reversal makes them meet, and 1.1 meV lower than the band there. Near Γ they part by 2αk, with a linear coefficient α of 1.08 eV Å along [0 1 0], 0.53 along [1 0 0], and next to nothing at right angles to both. The spins circle round the point at right angles to k, in Rashba's pattern. Their component along any one axis makes up at most 81% of their squared length, with each direction of k weighted by its splitting squared. Rashba's pattern makes up 90% of the spins' squared length, with the same weights.", "The remaining notes are on the crystal's structure and ground state.", "In r²SCAN+rVV10, a gap as narrow as this crystal's is often half the real one, or less."]}, "run_times": {"this_property": ["r²SCAN single point, 2 runs (8 atoms): 14 s (54 k-points) and 26 s (168 k-points) on 4 vCPUs (AMD EPYC).", "r²SCAN single point with band energies (8 atoms, 90 k-points, bands at 120 k-points): 16 s on 16 vCPUs (AMD EPYC).", "r²SCAN single point with band energies (8 atoms, 90 k-points, bands at 4 k-points): 16 s on 4 vCPUs (AMD EPYC).", "r²SCAN+SOC single point with band energies (8 atoms, 72 k-points, with a search for the band edges over many further k-points): 56 s on 16 vCPUs (AMD EPYC).", "Together these used 23 vCPU-minutes."]}}